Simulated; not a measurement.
{"formula": "GeVO4", "space_group": "I4_1md", "property": "a calculation that gave no result", "of": {"calculation": "magnetocrystalline anisotropy", "settings": {"functional": "r2SCAN", "self-consistent": false}}, "method": {"name": "magnetocrystalline anisotropy, for the crystal as relaxed in r²SCAN+U (U = 1 eV on V)", "program": "dft"}, "notes": ["The remaining notes are on the crystal's structure and ground state.", "r²SCAN+U can choose the wrong magnetic order, or give one to a crystal that really has none.", "A U can give moments to a compound with one d electron that really has none, as it does the metal SrVO₃, and VO₂, whose ions really pair."], "structure": {"cell": {"a": 6.237, "c": 5.897}, "sites": [["Ge", "4a", 0, 0, 0], ["V", "4a", 0, 0, 0.4977], ["O", "8b", 0, 0.1944, 0.2452], ["O", "8b", 0, 0.1993, 0.7611]], "relaxed_in": "r²SCAN+U (U = 1 eV on V)", "starting_structure": "a calculated one from the Alexandria database"}, "ground_state": {"method": "r²SCAN+U", "program": "dft", "energy_above_hull_meV_per_atom": 0, "magnetic_order": "antiferromagnetic"}, "notes_on_the_results": {"notes": ["The anisotropy is not settled, since second variation couldn't be solved, and self-consistent runs alone aren't made for an order of so low a symmetry. The finest k-mesh has 75 points, with a smearing of 0.05 eV."]}, "run_times": {"this_calculation": ["r²SCAN single point with force-theorem magnetic anisotropy, stopped by an error (24 atoms, 48 k-points, spin-polarised): 41 s on 16 vCPUs (AMD EPYC).", "r²SCAN single point (24 atoms, 48 k-points, spin-polarised): 42 s on 4 vCPUs (AMD EPYC).", "r²SCAN single point (24 atoms, 75 k-points, spin-polarised): 19 s on 16 vCPUs (AMD EPYC).", "pymatgen, Ewald sums of magnetic dipoles: 1 s on 4 vCPUs (Intel Xeon).", "Together these used 19 vCPU-minutes."]}}